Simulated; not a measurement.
{"formula": "LaMgPt2Ga", "space_group": "I-4m2", "property": "orbital make-up of the electronic states", "method": {"name": "r²SCAN, with Löwdin's projections of the states", "program": "our DFT code", "known_error": "In our tests on 61 crystals, our DFT code and VASP agreed within 0.05 eV on a centre and 1 point on a share nine times in ten, but another choice of orbitals often changes a share by 10 to 60% of itself, and typically moves a centre by 0.1 eV, or by 0.3 for an early metal's d and 0.7 for a metal's p."}, "notes": ["Our DFT code projects the states on free atoms' orbitals, made orthogonal by Löwdin's method, and our own script averages over energy, so counts and shares are approximate.", "A shell's centre is the mean energy of the middle 80% of its filled states, over all its element's atoms, and its marks are the means around their 10% and 90% points. Its count includes its share of the bonds, so a formally empty shell has one too.", "Energies are from the Fermi level, and states are counted down to −12 eV, or −17 for La 5d, Ga 4s and Ga 4p. A shell may have gaps between its marks, so its centre is a mean and needn't be a level. Weight in a distant band can pull a mark far out, and the centre too.", "Densities of states are of both spins, and are converged to about 5%, except beside narrow peaks and in dips. Those at the Fermi level are averaged over about 0.1 eV, so beside a steep edge they take in its tail.", "The rest of the states lies in shells that aren't named, such as most elements' outer s, or in no orbital, as between the atoms. Most metals' empty p shells aren't projected on, so their neighbours' counts and shares take in part of that weight.", "The d shell of La is wide enough to take in part of the neighbours' states, so its weight in the filled states and at the Fermi level can be too high.", "The f shell of La is empty in the free atom, so its count is mixed in from other states, and its weight in the filled states and at the Fermi level depends much on the projection.", "These states are calculated without spin–orbit coupling, which would split Pt 5d."], "structure": {"cell": {"a": 4.114, "c": 12}, "sites": [["La", "2a", 0, 0, 0], ["Mg", "2c", 0, 0.5, 0.25], ["Pt", "4e", 0, 0, 0.386], ["Ga", "2d", 0, 0.5, 0.75]], "relaxed_in": "r²SCAN", "starting_structure": "a calculated one from the Alexandria database"}, "values": {"filled_shells": {"La 5d": {"electrons_per_atom": 2.0, "centre_eV": -2.93, "lower_mark_eV": -5.7, "upper_mark_eV": -0.4}, "La 4f": {"electrons_per_atom": 0.2, "centre_eV": -2.38, "lower_mark_eV": -4.5, "upper_mark_eV": -0.2}, "Pt 5d": {"electrons_per_atom": 9.1, "centre_eV": -3.56, "lower_mark_eV": -4.7, "upper_mark_eV": -2.3}, "Ga 4s": {"electrons_per_atom": 1.4, "centre_eV": -6.81, "lower_mark_eV": -8.6, "upper_mark_eV": -1.5}, "Ga 4p": {"electrons_per_atom": 2.4, "centre_eV": -3.41, "lower_mark_eV": -5.9, "upper_mark_eV": -0.5}}, "states_at_the_fermi_level_per_eV_per_atom": 0.53, "mean_states_per_eV_per_atom_in_ranges_from_the_fermi_level": {"−1.5 to 0 eV": 0.4, "−0.3 to 0 eV": 0.46, "0 to 0.3 eV": 0.58, "0 to 1.5 eV": 0.58}, "shares_at_the_fermi_level_percent": {"La 5d": 29, "Ga 4p": 23, "Pt 5d": 17, "La 4f": 4, "Ga 4s": 4, "the rest": 24}, "states_at_the_fermi_level_per_eV_per_atom_of_its_element": {"La 5d": 0.76, "La 4f": 0.11, "Pt 5d": 0.22, "Ga 4s": 0.095, "Ga 4p": 0.6}}, "ground_state": {"method": "r²SCAN", "program": "our DFT code", "energy_above_hull_meV_per_atom": 19, "magnetic_order": "none"}, "notes_on_the_results": {"notes": ["Within 1.5 eV of the Fermi level the density of states, per eV and atom and averaged over about 0.1 eV, is highest (0.76) at +0.70 eV. It stays above half of that from −0.93 to +1.43 eV. Within 1.5 eV of the Fermi level it is lowest (0.32) at −1.35 eV."]}, "run_times": {"this_property": ["Our DFT code, r²SCAN single point with density of states (5 atoms, 9×9×9 k-mesh, 17×17×17 k-mesh for the density of states): 82 s on 4 vCPUs (AMD EPYC)."]}}